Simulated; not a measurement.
{"formula": "SrMg2Ag2Sn2", "space_group": "R-3m", "property": "band gap", "method": {"name": "HSE06, without phonons or spin–orbit coupling", "program": "dft", "known_error": "In our tests HSE06 closed several narrow gaps, of up to 0.3 eV, and an optical one of 0.75 eV. A zero can also be false where the real crystal has a lower symmetry."}, "structure": {"cell": {"a": 4.727, "c": 26.407}, "sites": [["Sr", "3a", 0, 0, 0], ["Mg", "6c", 0, 0, 0.1379], ["Ag", "6c", 0, 0, 0.4398], ["Sn", "6c", 0, 0, 0.2525]], "relaxed_in": "r²SCAN", "starting_structure": "a calculated one from the Alexandria database"}, "values": {"band_gap_eV": 0.0, "band_gap_with_spin_orbit_eV": null}, "ground_state": {"method": "r²SCAN", "program": "dft", "energy_above_hull_meV_per_atom": 8, "band_gap_eV": 0.0, "band_gap_with_spin_orbit_eV": 0.0, "magnetic_order": "none"}, "notes_on_the_results": {"notes": ["HSE06 with spin–orbit coupling wasn't run, since so plain a metal would have no gap with it either."]}, "run_times": {"this_property": ["HSE06 single point with band energies (7 atoms, 100 k-points, bands at 3 k-points): 50 s on 16 vCPUs (AMD EPYC)."]}}